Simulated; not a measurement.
{"formula": "TiICl2", "space_group": "P-1", "property": "band gap", "method": {"name": "HSE06, without phonons or spin–orbit coupling, but for the values that name the coupling", "program": "dft", "known_error": "In our tests on 44 magnetic insulators of 3d metals, HSE06 missed the measured gap, mostly an edge of absorption, by 0.7 eV on average, and was usually too wide."}, "notes": ["The least direct gap is taken within one spin.", "HSE06's band edges were sought on its k-mesh, at points where the ground state's bands lie at or near their edges, and where its own levels pointed to a narrower gap. So a place that symmetry doesn't fix is usually taken from those bands, and is only rough.", "HSE06 can hold up moments and open a false gap in a compound that is really a metal, as many with one d electron or a mixed valence are.", "That is with the moments along c, and is only an estimate, since a magnet's band edges may be other states in the two methods.", "Coordinates of k are in the reciprocal axes of the conventional cell.", "The remaining notes are on the crystal's structure and ground state.", "r²SCAN+U+rVV10 can choose the wrong magnetic order, or give one to a crystal that really has none.", "A U can give moments to a compound with one d electron that really has none, as it does the metal SrVO₃, and VO₂, whose ions really pair."], "caution": "The crystal's structure or ground state is in some doubt; see the notes after the results.", "structure": {"cell": {"a": 6.17, "b": 6.722, "c": 7.315, "alpha": 63.55, "beta": 66.81, "gamma": 62.92}, "sites": [["Ti", "2i", 0.1685, 0.1631, 0.5002], ["I", "2i", 0.2449, 0.5941, 0.2459], ["Cl", "2i", 0.0613, 0.7921, 0.7205], ["Cl", "2i", 0.4362, 0.0526, 0.7167]], "relaxed_in": "r²SCAN+U+rVV10 (U = 1.4 eV on Ti)", "starting_structure": "a calculated one, made by putting other elements into a structure from the Materials Project or the Crystallography Open Database and relaxing it with the learned potential PET-OMat"}, "values": {"band_gap_eV": 2.43, "gap_type": "indirect, but nearly direct", "valence_top_at": "near k = (0.62, 0.31, 0.13)", "conduction_bottom_at": "near k = (0.25, −0.39, 0.02)", "least_direct_gap_eV": 2.45, "least_direct_gap_at": "near k = (−0.34, 0.33, 0.1)", "band_gap_with_spin_orbit_eV": 2.41, "sizes_of_the_largest_moments_within_atomic_spheres_μB": {"Ti": 0.83}}, "ground_state": {"method": "r²SCAN+U+rVV10", "program": "dft", "energy_above_hull_meV_per_atom": 9, "band_gap_eV": 1.61, "band_gap_with_spin_orbit_eV": 1.59, "magnetic_order": "ferromagnetic", "kind_of_order_is_decided_in_this_method": false}, "notes_on_the_results": {"notes": ["At their nearest, the two edges' k-points lie 0.25 Å⁻¹ apart.", "Both edges belong to the majority spin.", "The gap with spin–orbit coupling is HSE06's, less the 0.02 eV that the coupling takes from the gap in r²SCAN+U+rVV10 on this structure.", "The remaining notes are on the crystal's structure and ground state.", "The magnetic order is undecided, since the lowest states are too close to rank with confidence.", "The gap depends on the order: in r²SCAN+U+rVV10 and on the same k-points, another state, with opposed spins and no net moment, has a gap that is 0.07 eV wider."]}, "run_times": {"this_property": ["HSE06 single point with band energies (8 atoms, 36 k-points, bands at 10 k-points, spin-polarised): 42 s on 16 vCPUs (AMD EPYC)."]}}